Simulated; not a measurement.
{"formula": "Hf2RuIn", "space_group": "P4/mmm", "property": "optical response and colour of a metal", "method": {"name": "r²SCAN", "program": "dft", "known_error": "In our tests on 21 metals, its reflectance near 633 nm missed the measured one by 4 percentage points in the median, but by 19 to 28 in copper, TiN and AuAl₂, and in an earlier test by 38 in VN."}, "notes": ["The spectrum is that of independent particles, without local fields or spin–orbit coupling. The free electrons' damping isn't calculated, but taken as 0.1 eV. The transitions between bands are smeared by 0.1 eV, and their lifetimes, which would smooth peaks and dips, are left out.", "A reflectance is a flat surface's at normal incidence, and the colour is that of its mirror reflection in daylight. They and ε are means over polarisations. The film is free-standing and has that mean ε, and the sunlight is AM1.5G. The sphere is far smaller than the wavelength, and a value for a range is a mean over photon energy.", "The lowest plasmon is taken as the first energy at which ε₁ rises through zero with an ε₂ under 2, or under 5 if that zero is sharp. The strongest peak of energy loss can lie far higher. Over 8 eV ε₁ often grazes zero, so the plasmon can be many eV wide, and another zero could have counted. Its energy hasn't been tested against measurement."], "values": {"unscreened_plasma_energy_of_free_electrons_eV": 3.84, "least_unscreened_plasma_energy_over_polarisations_eV": 3.54, "polarisation_of_plasmon_and_onset": "along c", "lowest_plasmon_eV": 12.94, "interband_onset_eV": null, "reflectance_percent": {"450 nm": 54, "550 nm": 53, "633 nm": 56, "650 nm": 57}, "permittivity_at_633_nm": {"ε1": 4.7, "ε2": 28}, "interband_ε2": {"0.5 eV": 23, "0.75 eV": 21, "1 eV": 18, "1.25 eV": 20, "1.5 eV": 28, "2 eV": 26, "3 eV": 17, "5 eV": 18}, "colour_CIELAB": {"L*": 78, "a*": 1, "b*": 0, "C*": 1}, "sunlight_absorbed_by_an_opaque_piece_percent": 46, "daylight_through_a_10_nm_film_percent": 18, "width_of_hyperbolic_range_eV": 0.0, "absorption_of_a_small_sphere_in_water_um2_per_um3": {"400 to 700 nm": 11, "700 to 1350 nm": 3.6}, "mean_interband_ε2_from_800_to_2500_nm": 22}, "structure": {"cell": {"a": 3.136, "c": 7.912}, "sites": [["Hf", "2g", 0, 0, 0.2103], ["Ru", "1c", 0.5, 0.5, 0], ["In", "1d", 0.5, 0.5, 0.5]], "relaxed_in": "r²SCAN", "starting_structure": "a calculated one from the Alexandria database"}, "ground_state": {"method": "r²SCAN", "program": "dft", "energy_above_hull_meV_per_atom": 101, "magnetic_order": "none"}, "notes_on_the_results": {"notes": ["The free electrons' plasma energy is 3.84 eV (3.5 across c and 4.4 along c). The plasmon is given for light polarised along c, where the crystal conducts best. That polarisation's ε₁ first rises through zero at 0.89 eV, but with an ε₂ of 19 that is too damped to count as a plasmon. The lowest zero that is sharp, or has little loss, is the plasmon at 12.94 eV.", "Up to 8 eV, the mean ε₂ of the transitions between bands has local peaks of 31 at 1.8 eV and 18 at 4.9 eV. For light polarised along c, the ε₂ of the transitions between bands is already over 1 at 0.3 eV, the lowest energy that is looked at, so no onset is given. A clear window, in which it stays under 1 just above the plasmon, is looked for only where the plasmon lies under 5 eV.", "At 633 nm, depending on the polarisation, it reflects 58% across c and 53% along c, a contrast of 6 points by the unrounded values.", "The absorption of a small sphere of it in water has no strong, clear peak between 0.5 and 5 eV, but rises to 29 μm² per μm³ by 5 eV. The sphere's plasmon needs ε₁ near −3.5 and a small ε₂.", "From 2.69 eV to 3.08 eV, ε₁ is negative for one polarisation and positive for another, and that is the widest of several such stretches. But to count as hyperbolic it has to be larger in size than ε₂ in both, and no such range is 0.05 eV wide. Within that stretch it comes nearest at 2.92 eV, where ε is −1.2 + 19i across c and 1.9 + 16i along c."]}, "run_times": {"this_property": ["r²SCAN single point with independent-particle optics (4 atoms, 768 k-points, 192-point k-mesh for the optics, 80 bands, k·p interpolation between the k-points): 49 s on 4 vCPUs (Intel Xeon)."]}}